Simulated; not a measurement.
{"formula": "C10H16AgF6N4P", "space_group": "C2/c", "property": "spin–orbit splittings at the band edges", "method": {"name": "r²SCAN with spin–orbit coupling", "program": "dft", "known_error": "In our tests on 11 semiconductors with no atom heavier than tellurium, r²SCAN's split-off energies were typically 5% under the measured ones (in Carrier and Wei, arXiv:cond-mat/0403409), while its gaps are usually too narrow, and its spin splittings have had only one test against measurement (Sakano et al., arXiv:1205.3005)."}, "notes": ["The bands, and so the gap, were made self-consistent with spin–orbit coupling, with no atom moved.", "The crystal has an inversion, which with time reversal keeps every level twofold, so no band's spins are split.", "Coordinates of k are in the reciprocal axes of the conventional cell.", "The remaining notes are on the crystal's structure and ground state.", "r²SCAN+rVV10 puts Cu's and Ag's filled d levels too high, so such a compound's gap is typically 0.6 to 1.1 eV too narrow, and can close."], "values": {"r²SCAN_gap_without_the_coupling_eV": 2.69, "r²SCAN_gap_with_the_coupling_eV": 2.67, "valence_top_at": "zone-boundary point k = (0, 1, 0)", "conduction_bottom_at": "zone-boundary point k = (0, 1, 0)", "valence_spin_splitting_meV": 0, "valence_spin_splitting_coefficient_α_eV_Å": 0, "conduction_spin_splitting_meV": 0, "conduction_spin_splitting_coefficient_α_eV_Å": 0}, "structure": {"cell": {"a": 11.066, "b": 21.334, "c": 6.722, "beta": 112.53}, "sites": [["Ag", "4a", 0, 0, 0], ["C", "8f", 0.0889, 0.0871, 0.0466], ["C", "8f", 0.109, 0.1535, 0.549], ["C", "8f", 0.1234, 0.1913, 0.0723], ["C", "8f", 0.1825, 0.4488, 0.8493], ["C", "8f", 0.242, 0.1629, 0.1317], ["P", "4e", 0, 0.3564, 0.25], ["N", "8f", 0.0316, 0.1441, 0.0217], ["N", "8f", 0.2184, 0.0994, 0.1137], ["H", "8f", 0.0974, 0.24, 0.0688], ["H", "8f", 0.1277, 0.201, 0.5098], ["H", "8f", 0.1478, 0.449, 0.9807], ["H", "8f", 0.1485, 0.1203, 0.4666], ["H", "8f", 0.1013, 0.4398, 0.6977], ["H", "8f", 0.1569, 0.1461, 0.722], ["H", "8f", 0.1605, 0.3183, 0.8126], ["H", "8f", 0.2266, 0.4939, 0.8426], ["F", "8f", 0.0332, 0.3557, 0.0349], ["F", "8f", 0.1094, 0.3029, 0.3557], ["F", "8f", 0.1091, 0.41, 0.3536]], "relaxed_in": "r²SCAN+rVV10", "starting_structure": "a measured one from the Crystallography Open Database"}, "ground_state": {"method": "r²SCAN+rVV10", "program": "dft", "energy_above_hull_meV_per_atom": 200, "magnetic_order": "none"}, "notes_on_the_results": {"notes": ["Without the coupling, neither edge is a threefold level that lies clear of the other bands, so no split-off energy is given.", "The remaining notes are on the crystal's structure and ground state.", "Its volume ends 8% smaller than in the measured structure from which it began. The calculation leaves out thermal and zero-point expansion."]}, "run_times": {"this_property": ["r²SCAN single point, 2 runs (76 atoms): 12 s (16 k-points) and 41 s (63 k-points) on 16 vCPUs (Intel Xeon).", "r²SCAN single point with band energies, 3 runs (76 atoms, 16 k-points): from 23 s (bands at 9 k-points) to 43 s (bands at 25 k-points) on 16 vCPUs (Intel Xeon), summing to 1.7 min.", "r²SCAN+SOC single point with band energies (76 atoms, 16 k-points, with a search for the band edges over many further k-points): 82 s on 16 vCPUs (Intel Xeon).", "Together these used 64 vCPU-minutes."]}}